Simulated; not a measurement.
{"formula": "Ge3N4", "space_group": "I-43d", "property": "band gap", "method": {"name": "HSE06, without phonons or spin–orbit coupling, but for the values that name the coupling", "program": "dft", "known_error": "In our tests on 150 semiconductors to which it gave 1 to 4 eV, HSE06 missed the measured gap by 0.3 eV on average, and was up to about 1 eV too narrow in ionic ones."}, "notes": ["HSE06's band edges were sought on its k-mesh, at points where the ground state's bands lie at or near their edges, and where its own levels pointed to a narrower gap. So a place that symmetry doesn't fix is usually taken from those bands, and is only rough.", "Coordinates of k are in the reciprocal axes of the conventional cell.", "The remaining notes are on the crystal's structure and ground state.", "A real form can lie above another if it is made at high pressure or temperature. DFT can also misrank two forms, as r²SCAN puts rutile above anatase, and hcp Co above bcc."], "caution": "The crystal's structure or ground state is in some doubt; see the notes after the results.", "values": {"band_gap_eV": 3.42, "gap_type": "indirect", "valence_top_at": "near k = (0.43, 0.43, 0)", "conduction_bottom_at": "Γ", "least_direct_gap_eV": 3.46, "least_direct_gap_at": "Γ", "band_gap_with_spin_orbit_eV": 3.42}, "structure": {"cell": {"a": 6.806}, "sites": [["Ge", "12a", 0.375, 0, 0.25], ["N", "16c", 0.2227, 0.2227, 0.2227]], "relaxed_in": "r²SCAN", "starting_structure": "a calculated one from the Alexandria database"}, "ground_state": {"method": "r²SCAN", "program": "dft", "energy_above_hull_meV_per_atom": 58, "band_gap_eV": 2.4, "magnetic_order": "none"}, "notes_on_the_results": {"notes": ["Spin–orbit coupling doesn't change the gap in r²SCAN on this structure, and so is taken not to change HSE06's.", "The remaining notes are on the crystal's structure and ground state.", "The crystal lies 58 meV per atom above another structure of this formula, one from the Materials Project in space group P31c."]}, "run_times": {"this_property": ["HSE06 single point with band energies (14 atoms, 4×4×4 k-mesh, bands at 2 k-points): 39 s on 16 vCPUs (AMD EPYC).", "r²SCAN+SOC single point with band energies (14 atoms, 4×4×4 k-mesh, with a search for the band edges over many further k-points): 33 s on 16 vCPUs (AMD EPYC).", "Together these used 19 vCPU-minutes.", "Of these, the runs added for a study of the band edges with spin–orbit coupling (methods run: r²SCAN+SOC) used 8.8 vCPU-minutes.", "A calculation may also rest on runs that weren't added for it."]}}